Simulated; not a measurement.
{"formula": "InBr3", "space_group": "R-3", "property": "point defect", "of": {"defect": "S on Br's site"}, "method": {"name": "HSE06 supercell at one k-point, with the atoms held where r²SCAN+rVV10 left them after a search in PBEsol, and corrected for its size", "program": "VASP 6.6.1, with our DFT code for the band gap and the permittivities, and pydefect 0.10.1 for the correction"}, "notes": ["Charges from +3 to −1 were calculated, in a supercell of 48 atoms whose images lie 12.0 Å apart. There, at one mean-value k-point, away from Γ, VASP relaxed 18 defect structures with PBEsol, and then, with r²SCAN+rVV10, the best at each charge that the defect held. A relaxation stops, often at its first step in the second functional, once it is predicted to gain under 4 meV more in the first or 8 meV in the second, and that gain is counted. One that runs out of steps may have up to 50 meV left. The size correction (after Kumagai and Oba) uses a static permittivity of 4.3 to 8.5 by axis.", "The remaining notes are on the crystal's structure and ground state.", "The gap of a halide in r²SCAN+rVV10 is typically 25 to 35% too narrow, by our tests."], "caution": "Some of these results are doubtful; see the notes after them.", "structure": {"cell": {"a": 6.721, "c": 18.9}, "sites": [["In", "6c", 0, 0, 0.1662], ["Br", "18f", 0.0011, 0.3467, 0.418]], "relaxed_in": "r²SCAN+rVV10", "starting_structure": "a calculated one from the Open Quantum Materials Database"}, "values": {"host_band_gap_eV": 3.81, "stable_charges": [3, 1, 0, -1], "transition_levels": [{"charges": "+3/+1", "above_valence_band_eV": 0.63, "below_conduction_band_eV": 3.17}, {"charges": "+1/0", "above_valence_band_eV": 1.52, "below_conduction_band_eV": 2.28}, {"charges": "0/-1", "above_valence_band_eV": 1.84, "below_conduction_band_eV": 1.96}]}, "ground_state": {"method": "r²SCAN+rVV10", "program": "our DFT code", "energy_above_hull_meV_per_atom": 0, "magnetic_order": "none"}, "notes_on_the_results": {"notes": ["VASP then ran HSE06 on five of the defect's structures and on the perfect cell, with the atoms held. Those are the states that were stable in r²SCAN or might become so, and the hybrid hasn't tested any other charge. The valence-band top is the perfect cell's highest level, moved by r²SCAN's step from its k-point to the true top, and the gap of 3.8 eV is HSE06's by our DFT code.", "As the Fermi level rises through the gap, the defect's charge goes from +3 to +1, then 0, then −1. (+3/+1) lies 0.63 eV above the valence-band top and 3.17 eV below the conduction-band bottom. It takes more than one electron at once (negative U), and there the charge +2 lies 0.34 eV higher. (+1/0) lies 1.52 eV above the valence-band top and 2.28 eV below the conduction-band bottom. (0/−1) lies 1.84 eV above the valence-band top and 1.96 eV below the conduction-band bottom.", "Counting from the valence-band top, the study from r²SCAN+rVV10's energies, in the same gap, has (+3/+1) at 0.50 eV; (+1/0) at 1.21 eV; (0/−1) at 1.86 eV.", "At a charge of −1, it has 2 In at 2.43 Å, where Br had 2 In at 2.69 Å. At a charge of 0, with one unpaired electron and 83% of the atoms' spin on one S, it has 2 In at 2.57 Å, where Br had 2 In at 2.69 Å. At a charge of +1, it has 1 Br at 2.22 Å and 2 In at 2.54 to 2.73 Å, where Br had 2 In at 2.69 Å, and lies 1.0 Å off the site, and one Br atom has moved 0.9 Å towards the defect's site. At a charge of +3, it has 2 Br at 2.20 Å, where Br had 2 In at 2.69 Å (of which 2 In are now 4.38 to 5.21 Å away), and lies 2.3 Å off the site.", "At a charge of +3 it has moved so far that it is really an interstitial beside a vacancy. Only the nearest neighbours are listed, so longer bonds may be left out.", "In the study in r²SCAN, the last hole at a charge of +3 is bound hardly more deeply, if at all, than one that traps itself in the perfect crystal, which gains 0.57 eV with its self-interaction avoided. So it may belong or pass to the host, and that charge may not be stable. HSE06 often makes so wide a gap too narrow, by a few tenths of an eV or, in the widest, by over 2 eV, so levels may lie further from one edge or both than is given, and one just inside the true gap may be missed."], "on_the_method": {"known_error": "Only two deep acceptors' levels were checked, which were 0.06 and 0.13 eV deeper than measured."}}, "run_times": {"this_property": ["Our DFT code, r²SCAN single point, 2 runs (8 atoms): 6 s (50 k-points) and 9 s (196 k-points) on 4 vCPUs (Intel Xeon).", "Our DFT code, r²SCAN single point with band energies, 4 runs (8 atoms): from 6 s (50 k-points, bands at 18 k-points) to 8 s (50 k-points, bands at 41 k-points) on 4 vCPUs (Intel Xeon), summing to 27 s.", "Our DFT code, HSE06 single point with band energies (8 atoms, 25 k-points, bands at 5 k-points): 52 s on 16 vCPUs (Intel Xeon).", "Our DFT code, r²SCAN DFPT Γ-point phonons, permittivity and Born charges with their ground state (8 atoms, 50 k-points, further k-points of its own for the field's response): 34 s on 16 vCPUs (Intel Xeon).", "pydefect, finite-size charge corrections, 23 runs: 2 to 3 s each on 4 vCPUs, summing to 53 s.", "Its runs, timed or not, include those on the perfect crystal, and the semilocal search for the defect's structures."]}}